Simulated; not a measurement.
{"formula": "Cu12Ga3Ge", "space_group": "P4/mmm", "property": "optical response and colour of a metal", "method": {"name": "r²SCAN", "program": "dft", "known_error": "In our tests on 21 metals, its reflectance near 633 nm missed the measured one by 4 percentage points in the median, but by 19 to 28 in copper, TiN and AuAl₂, and in an earlier test by 38 in VN."}, "notes": ["The spectrum is that of independent particles, without local fields or spin–orbit coupling. The free electrons' damping isn't calculated, but taken as 0.1 eV. The transitions between bands are smeared by 0.1 eV, and their lifetimes, which would smooth peaks and dips, are left out.", "A reflectance is a flat surface's at normal incidence, and the colour is that of its mirror reflection in daylight. They and ε are means over polarisations. The film is free-standing and has that mean ε, and the sunlight is AM1.5G. The sphere is far smaller than the wavelength, and a value for a range is a mean over photon energy.", "r²SCAN puts the filled d bands of Cu too high, so any transitions from them begin too low, in a true metal by some tenths of an eV.", "The lowest plasmon is taken as the first energy at which ε₁ rises through zero with an ε₂ under 2, or under 5 if that zero is sharp. The strongest peak of energy loss can lie far higher. Over 8 eV ε₁ often grazes zero, so the plasmon can be many eV wide, and another zero could have counted. Its energy hasn't been tested against measurement."], "structure": {"cell": {"a": 3.655, "c": 14.604}, "sites": [["Cu", "1a", 0, 0, 0], ["Cu", "1b", 0, 0, 0.5], ["Cu", "2g", 0, 0, 0.2501], ["Cu", "4i", 0, 0.5, 0.1248], ["Cu", "4i", 0, 0.5, 0.3746], ["Ga", "1c", 0.5, 0.5, 0], ["Ga", "2h", 0.5, 0.5, 0.2493], ["Ge", "1d", 0.5, 0.5, 0.5]], "relaxed_in": "r²SCAN", "starting_structure": "a calculated one from the Alexandria database"}, "values": {"unscreened_plasma_energy_of_free_electrons_eV": 7.88, "least_unscreened_plasma_energy_over_polarisations_eV": 7.47, "polarisation_of_plasmon_and_onset": "none, as they are those of the mean ε", "lowest_plasmon_eV": 16.54, "interband_onset_eV": null, "reflectance_percent": {"450 nm": 58, "550 nm": 73, "633 nm": 76, "650 nm": 77}, "permittivity_at_633_nm": {"ε1": -16, "ε2": 12}, "interband_ε2": {"0.5 eV": 52, "0.75 eV": 35, "1 eV": 15, "1.25 eV": 12, "1.5 eV": 11, "2 eV": 10, "3 eV": 6.8, "5 eV": 6.8}, "plasmonic_quality_−ε1/ε2_at_633_nm": 1.4, "colour_CIELAB": {"L*": 88, "a*": -2, "b*": 12, "C*": 12}, "sunlight_absorbed_by_an_opaque_piece_percent": 21, "daylight_through_a_10_nm_film_percent": 34, "width_of_hyperbolic_range_eV": 0.0, "absorption_of_a_small_sphere_in_water_um2_per_um3": {"400 to 700 nm": 25, "700 to 1350 nm": 2.2}, "mean_interband_ε2_from_800_to_2500_nm": 23}, "ground_state": {"method": "r²SCAN", "program": "dft", "energy_above_hull_meV_per_atom": 20, "magnetic_order": "none"}, "notes_on_the_results": {"notes": ["The free electrons' plasma energy is 7.88 eV (8.1 across c and 7.5 along c). With the transitions between bands, the lowest plasmon lies at 16.54 eV, where the mean ε₁ rises through zero and ε₂, with the free electrons' part, is 0.90.", "Up to 8 eV, the mean ε₂ of the transitions between bands has a local peak of 9.8 at 3.9 eV. It is already over 1 at 0.3 eV, the lowest energy that is looked at, so no onset is given. A clear window, in which it stays under 1 just above the plasmon, is looked for only where the plasmon lies under 5 eV.", "The absorption of a small sphere of it in water has no strong, clear peak between 0.5 and 5 eV, but rises to 70 μm² per μm³ by 5 eV. The sphere's plasmon needs ε₁ near −3.5 and a small ε₂."]}, "run_times": {"this_property": ["r²SCAN single point with independent-particle optics (16 atoms, 288 k-points, 208 bands, k·p interpolation between the k-points): 4.7 min on 4 vCPUs (Intel Xeon)."]}}